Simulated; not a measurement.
{"formula": "Ba2Pd4Ge3Sb", "space_group": "P-4m2", "property": "electric field gradients and quadrupole couplings", "method": {"name": "r²SCAN", "program": "our DFT code", "known_error": "In our tests on 74 crystals, 83 quadrupole couplings of various elements lay typically 10% from the measured ones, and within 25% four times in five, though small ones can be far off."}, "notes": ["The gradients are for atoms at rest. Vzz is the tensor's principal value of largest size. A coupling is the size of eQVzz/h, for the isotope's tabulated quadrupole moment Q (Stone, IAEA, INDC(NDS)-0833, 2021). A site's number counts its element's sites in the structure's order.", "Spin–orbit coupling is left out, which can move the gradients at and beside Sb. In our tests it moved some heavy elements' by next to nothing, and Bi's in Bi₂Se₃ by over half."], "caution": "Some of these results are doubtful; see the notes after them.", "structure": {"cell": {"a": 4.621, "c": 10.286}, "sites": [["Ba", "2g", 0, 0.5, 0.2471], ["Pd", "1a", 0, 0, 0], ["Pd", "1b", 0.5, 0.5, 0], ["Pd", "2g", 0, 0.5, 0.6348], ["Ge", "1c", 0.5, 0.5, 0.5], ["Ge", "2g", 0, 0.5, 0.8904], ["Sb", "1d", 0, 0, 0.5]], "relaxed_in": "r²SCAN", "starting_structure": "a calculated one from the Alexandria database"}, "values": {"sites": {"Ba": {"Vzz_1e21_V_per_m2": -0.55, "asymmetry": 0.75, "isotope": "137Ba", "quadrupole_coupling_size_MHz": 3.13, "highest_NQR_line_MHz": 1.7}, "Pd1": {"Vzz_1e21_V_per_m2": 8.55, "asymmetry": 0.0, "isotope": "105Pd", "quadrupole_coupling_size_MHz": 136, "highest_NQR_line_MHz": 40.9}, "Pd2": {"Vzz_1e21_V_per_m2": 8.65, "asymmetry": 0.0, "isotope": "105Pd", "quadrupole_coupling_size_MHz": 138, "highest_NQR_line_MHz": 41.4}, "Pd3": {"Vzz_1e21_V_per_m2": 3.69, "asymmetry": 0.04, "isotope": "105Pd", "quadrupole_coupling_size_MHz": 58.9, "highest_NQR_line_MHz": 17.7}, "Ge1": {"Vzz_1e21_V_per_m2": -13.0, "asymmetry": 0.0, "isotope": "73Ge", "quadrupole_coupling_size_MHz": 61.5, "highest_NQR_line_MHz": 10.2}, "Ge2": {"Vzz_1e21_V_per_m2": -2.78, "asymmetry": 0.17, "isotope": "73Ge", "quadrupole_coupling_size_MHz": 13.2, "highest_NQR_line_MHz": 2.19}, "Sb": {"Vzz_1e21_V_per_m2": -21.4, "asymmetry": 0.0, "Vzz_axis": "along c", "isotope": "121Sb", "quadrupole_coupling_size_MHz": 281, "highest_NQR_line_MHz": 84.3}}}, "ground_state": {"method": "r²SCAN", "program": "our DFT code", "energy_above_hull_meV_per_atom": 55, "magnetic_order": "none"}, "notes_on_the_results": {"notes": ["By Löwdin's projections, Sb's p orbital along the axis of Vzz holds 1.25 electrons, and the two across it 1.04 each on average. These counts move charge from anions to cations, so they compare only between sites with like neighbours, and to about 0.03 electron. In our tests such counts followed large changes of a gradient, but not always those of about 10%.", "The gradient at Pd1, Pd2 and Pd3 is what is left of large parts that cancel. In our repeats of gradients over 0.3 × 10²¹ V/m² that passed our other checks, our DFT code's and VASP's sizes differed by over a quarter at 3 of 36 sites of Pd and 12 of 55 of Pt.", "At Ba, Pd1, Pd2, Pd3, Ge1 and Ge2, a coarser mesh of k-points may change the gradient by up to a quarter, or by 0.04 × 10²¹ V/m² where it is small."]}, "run_times": {"this_property": ["Our DFT code, r²SCAN single point with electric field gradients, 2 runs (10 atoms): 23 s (968 k-points) and 34 s (1,800 k-points) on 16 vCPUs (AMD EPYC).", "Our DFT code, r²SCAN single point (10 atoms, 384 k-points): 48 s on 4 vCPUs (AMD EPYC).", "Together these used 18 vCPU-minutes."]}}